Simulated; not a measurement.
{"film": "Ru", "face": "Ru(0001)", "precursor": "RuO4", "co_reactants": ["CH3OH"], "about": "A calculated cycle of thermal atomic layer deposition (ALD), in growth on one face of the film itself, so it says nothing of nucleation on another material. Its values are calculated, and use a measurement only where they say so. The precursor and the process may never have been tried, and volatility wasn't calculated. * marks an adsorbed species, (g) a gas and (s) a solid. Formulas show which atoms are joined, and no multiple bonds.", "caveat": "In rev-vdW-DF2's tests of this slab with Cl, CO and an adatom, a finer k-mesh than the energies' moved an energy of adsorption by up to 0.01 eV (0.5%), a wider cell (where the site was the same) by 0.01 eV (0.6%), and more held layers by 0.07 eV (3.3%), where the percentages are of those energies' mean size.", "series": ["Thermal ALD on Ru(0001) with CH3OH, in which the metal's precursor changes", "Thermal ALD on Ru(0001) from RuO4, in which the co-reactant changes", "Thermal ALD from RuO4 and CH3OH, in which the film or its face changes"], "conditions": "RuO4 at 10 Pa for 2 s, then CH3OH at 100 Pa for 10 s, each followed by 5 s in vacuum.", "method": {"slab": "The slab was cut from the crystal at rev-vdW-DF2's lattice (a = 2.711, c = 4.276 Å), and is 6.4 Å thick, with its lowest 50% of atoms held.", "dft": "Plane-wave PAW DFT in our DFT code. Each adsorbed fragment and each step was calculated alone on a slab about 11 to 14 Å wide. Learned potentials proposed poses and paths, and rev-vdW-DF2 gave the structures and the adsorbates' harmonic vibrations. r²SCAN+rVV10, optB88-vdW and RPBE are single points on those. optB88-vdW is close kin to rev-vdW-DF2, so their agreement shows little. RPBE has no dispersion, and can leave a molecule unbound on those structures, which acts as a false barrier to its landing, so its kinetics means little for bulky precursors.", "network": "The steps were listed by rule: the loss of each ligand, the scissions of small fragments, chosen transfers of H and of ligands, and the ways to volatile products. A step outside that list may be faster. A metal complex or silane that any of our cycles doses is taken only in the pose in which it lands, even where a step makes it on the face. Some have a form that is lower by 0.2 to about 2 eV, so such a step can be far too slow. No step here joins C* to C2*, which can matter. ", "rates": "Harmonic transition-state theory, on the adsorbates' own modes less a saddle's lowest, with those under 50 cm⁻¹ raised to that, and ideal gases with their full entropy. There's no tunnelling, and equivalent paths count once. Diffusion and a molecule's landing in its adsorbed state are assumed to have no barrier. An atom joins or leaves a solid, with no barrier, as a bare adatom. On a flat face a lone one usually lies well above the solid, so the last ligand may leave more easily at a real step or island. A metal atom can also do so with one of the face's O, as at a kink, and in a further run with one halogen. Either can give etching, which may or may not be real. Where DFT's layers of a compound film's own elements, or of Al or Zn, gather into islands, atoms also pass straight between those and the solids, which can speed etching as well as growth, though a step's values are a lone adatom's. Other atoms first have to leave theirs.", "simulation": "Our own mean-field rate equations, with 15 sites a nm² and nothing fitted to measurements, ran from the clean face for up to 100 cycles. Residues can go on building up for thousands, so even a growth that isn't marked as still changing may later fall, or stop. By-products never return, one with a metal, Si or B but no C or H leaves no faster than its vapour pressure in that functional allows (where it isn't also a reactant, and the calculated solids and 100 Pa of O2 can make it up; RPBE's is often many powers of ten above the others', and can give false etching), and the face keeps its structure. In a cycle, residues stay on top and block the face, and a solid that their chemical potentials favour is only noted. The precursor was also run by itself, on the steps that all its cycles on this face share, and once more with its metal's carbides, nitrides, oxides and phosphides free to grow and one atomic layer of the film within reach. Any carbon of its own can also become graphite, with no barrier, in a third such run, and in no other. In those three its own O, and its N except on a nitride, are crowded as its other fragments are. No other solid has a surface of its own, so the model can miss the growth of an oxide that ends a real window. The cycles ended sooner only where they repeated exactly, or were very slow to integrate. Any others are marked as still changing if their deposit varied by over 5% plus 0.005 atoms a nm² in the last 30, unless they swing. A swing's mean can depend on the time steps. Bare foreign adatoms that are under 1e-20 a site name no solid, unless the face also holds islands of them, or bare carbon chains.", "crowding": "A fragment's binding weakens as in DFT's layers of it, or of one with the same two or more atoms other than H, and steeply beyond the densest, which a small cell can make too sharp for a large ligand. Any other, and NH3, is raised by the layer's spreading pressure times its van der Waals footprint, and if it's volatile by at most its binding. Any attraction in DFT's layers is left out, unless single atoms gather into islands. A gas with a calculated vapour pressure counts as volatile above 1e-4 Pa, a sharp switch that can itself start or stop the growth. Only this cycle's own layers lend their curves, so another cycle on this face may crowd the same fragment differently. A molecule that may lie on top of the layer takes almost no room, so one that evaporates slowly can pile up past a layer. A metal complex's saddle is raised as its reactants are, and any other by the mean of its two sides. There are no hydrogen bonds between unlike species, so NH3 and H2O are hindered too much. In 5678 of our rev-vdW-DF2 calculations of a fragment or a saddle in a layer of another, made after this rule was chosen, the mean rise was 0.52 eV, and 0.80 eV by this rule, whose mean error was 0.50 eV (77% of the rises' mean size). 40% of those layers were of O, CO, Cl or F, and 75% on pure metals. A full layer can jam, since a step's products need their whole size in it, which can give a false lack of growth. Growth can be very sensitive to those sizes: making one residue 7% smaller cut one cycle's a hundredfold, and giving fragments that differ only in H their own sizes, in place of one, moved some onsets by over 200 K, in several functionals alike. The model also assumes that H crowds only H, that bare metal atoms crowd only each other, that a co-reactant's own O, N, halogen, Si, B, Al or Zn species crowd only each other (but for O beside a halide or oxide precursor), and that all the rest crowd each other. In DFT's layers those groups do crowd each other. The assumption stands in for a real layer's defects and for reactions on top of it, so the groups' amounts can add up to more than a real face holds. One further run has a single group."}, "checks_against_measurements": ["This model missed our pass mark against published processes (70% of each outcome right, and temperatures within 50 K, better than guessing their median and 75% in order). So did an earlier version, whose cases guided its changes. It ran at its own doses, on flat faces, and is fitted to no case, but wasn't built blind to any. Growth counted, self-limited or not, at any temperature that the paper tried, unless one foreign solid stayed favoured. The figures are rev-vdW-DF2's. Its new cases are too few for a pass. Of 6 processes that grew the metal, it grew it in 3, but all of those are just old cases with one more dose. In 6 that grew an oxide or a nitride, it grew no metal, but nothing else either. For 7 precursors, its temperatures of decomposition were a mean 219 K from the published ones (42% of the absolute temperature; +162 K with its sign), or 120 K (23%; +40 K) if their carbon can become graphite, against 85 K for guessing their median. Many of the published ones are only upper bounds, and one is disputed. On the old cases, which are no test of the changes, it grew the metal in 19 of the 24 that did (RPBE in 4, and rev-vdW-DF2 in 2 if every adsorbate crowds every other), and wrongly in 3 of the 11 that didn't. It was off by 78 K (16%; +58 K) in 18 lowest reported temperatures of growth, against 47 K for guessing, and by 267 K (50%; +255 K) in 8 of decomposition, or 126 K (24%; +37 K) with graphite, against 86 K. Temperatures outside 50 to 650 °C count as those ends, and without graphite 9 of the 15 precursors didn't decompose below 650 °C. Most of the processes that grew the metal burn the ligands of Ru, Rh or Ir, and none confirms the model's growth from a chloride, or of a silicide or an aluminide.", "Against the tabulated enthalpies of 26 whole reactions of 12 precursors (halides, carbonyls and RuO₄), for each molecule of precursor, the mean absolute error was 1.57 eV (47% of the mean size) in rev-vdW-DF2, 1.59 (47%) in r²SCAN+rVV10, 1.94 (57%) in optB88-vdW and 1.76 (52%) in RPBE. Every one was too far uphill in every method, so the methods' spread doesn't show this error. VASP repeated three of them in all but RPBE, and was a further 0.05 to 0.36 eV uphill (2% to 13% of the error). In rev-vdW-DF2, 93 differences between them of over 0.3 eV (5.1 on average) were 15% off, and 95% had the right sign. So rev-vdW-DF2 missed our pass mark (0.5 eV and 15%). For 3 that burn two precursors' ligands, the mean absolute error was 5.53 eV (8.9% of the mean size) in rev-vdW-DF2, 4.46 (7.1%) in r²SCAN+rVV10, 5.67 (9.1%) in optB88-vdW and 4.88 (7.8%) in RPBE. So rev-vdW-DF2 missed our pass mark (the same).", "Against 15 barriers of small molecules on Ru, Rh, Ir and NiAl, derived from measurements (three are those of functionals that match molecular beams, one of them RPBE), the mean absolute error was 0.41 eV (46% of the mean size) in rev-vdW-DF2, 0.50 (55%) in r²SCAN+rVV10, 0.35 (39%) in optB88-vdW and 0.16 (18%) in RPBE. On average rev-vdW-DF2 put the 7 from the gas 0.56 eV (77%) too low, the 5 splittings on the surface 0.29 eV (31%) too low and the 3 recombinations 0.28 eV (22%) too high. In rev-vdW-DF2, 29 differences between them of over 0.2 eV (0.87 on average) were 58% off, and 86% had the right sign. So rev-vdW-DF2 missed our pass mark (0.2 eV and 25%, with differences under 50% off and 85% right in sign). RPBE met it. Trends between faces are barely tested. No measured case had a halogen, a precursor or a large ligand, or was on Mo or a silicide.", "Against 9 binding energies of H, O and small molecules on Ru, Rh and Ir, derived from measurements, the mean absolute error was 0.33 eV (29% of the mean size) in rev-vdW-DF2, 0.49 (43%) in r²SCAN+rVV10, 0.33 (29%) in optB88-vdW and 0.29 (25%) in RPBE. In rev-vdW-DF2, all of them were too strong. RPBE's error is mostly that of NH₃ and two alkanes, which it binds too weakly or not at all. In rev-vdW-DF2, 7 differences between them of over 0.2 eV (0.61 on average) were 25% off, and 100% had the right sign. So rev-vdW-DF2 missed our pass mark (0.2 eV and 25%, with differences under 50% off and 85% right in sign). Trends between faces are barely tested. No measured case had a halogen, a precursor or a large ligand, or was on Mo or a compound."], "this_network": {"fragments": 44, "steps": {"with a saddle": 87, "with no saddle on their lowest proposed path": 3}, "layers": 10}, "how_steps_are_given": "Each functional's list is the reaction energy and the barrier (electronic, in eV), and log10 of the rate constant per second at 200, 300 and 400 °C. All are for the bare face, and count from reactants that lie apart, so crowding changes them. A rate is the constant times each reactant's coverage, and a landing's is for one site at its dose's pressure. The bonds and the prefactor are rev-vdW-DF2's, and the prefactor goes with the electronic barrier at 300 °C. The lists of fastest steps rank only scissions, chosen transfers and desorption, and not additions or most other reverse steps, which may be faster.", "cycle": {"simulation": "rev-vdW-DF2's at 525 °C", "outcome": "self-limited growth", "its last cycle's balance for each Ru atom, to two figures, without traces but with side reactions, which an endless supply of gas can make huge": "22 RuO4(g) + 12 CH3OH(g) → Ru(s) + 21 RuO3(g) + 0.21 CO2(g) + 9 HCHO(g) + 2.6 CO(g) + 10 H2(g) + 10 O2(g) + 4 H2O(g)", "doubt": "For its gases to leave at 525 °C, the model's crowding has to weaken their binding: RuO3's by at least 1.8 eV. On a real face they may stay, or react in another way.", "route": "One closed route along that cycle's net flows, for one unit of Ru. Others run beside it, so its net reaction needn't be the balance. By rev-vdW-DF2's free energies, about 1e-3 Pa of each by-product would stop it, and the model lets none build up. On balance this route takes up no CH3OH.", "net": {"reaction": "RuO4(g) → Ru(s) + 2 O2(g)", "electronic energy, and free energy at 200, 300 and 400 °C with each gas at 1 bar, in eV": {"rev-vdW-DF2": [3.29, 2.51, 2.35, 2.2], "r²SCAN+rVV10": [2.75, 1.97, 1.81, 1.65], "optB88-vdW": [3.45, 2.67, 2.51, 2.35], "RPBE": [3.46, 2.68, 2.52, 2.37]}, "agreement": "The functionals agree on the sign at 300 °C, where they differ by up to 0.71 eV, or 31% of its mean size.", "by_other_methods": {"about": "Enthalpy at 298 K, partly from measurement. The gases and the solid's free atoms are in each method, in Gaussians, with rev-vdW-DF2's vibrations. The atoms condense by their elements' measured enthalpies of sublimation (CRC Handbook, 2000), and a compound forms from its elements in rev-vdW-DF2. It has no spin–orbit coupling, whose lowering of a heavy atom would put deposition further downhill. No rate or simulation uses it. Against the tabulated enthalpies of 12 reductions of gaseous halides and oxides by H₂, the mean absolute error was 0.46 eV (20% of the mean size) in ωB97M-V, 0.55 (23%) in ωB97M(2) and 0.35 (15%) in CCSD(T). So ωB97M-V missed our pass mark (0.5 eV and 15%). On the 26 reactions by which the slabs' methods were checked, the mean absolute error was 0.72 eV (21% of the mean size) in ωB97M-V, 0.85 (25%) in ωB97M(2) and 0.32 (9.4%) in CCSD(T). On the 3 that burn ligands, the mean absolute error was 1.68 eV (2.7% of the mean size) in ωB97M-V, 1.68 (2.7%) in ωB97M(2) and 0.32 (2.1%) in CCSD(T) (on the 1 that gave a value). No scored case had Rh or Ir.", "enthalpy_at_25_°C_eV": {"CCSD(T)": 2.09, "ωB97M-V": 0.17, "ωB97M(2)": 2.53}}}, "doses": [{"dose": "RuO4", "sum": "RuO4(g) → Ru(s) + 2 O2(g)", "steps": [{"step": "RuO4(g) → RuO4*", "rev-vdW-DF2": [-4.7, 0.0, 3.8, 3.8, 3.7], "r²SCAN+rVV10": [-5.44, 0.0, 3.8, 3.8, 3.7], "optB88-vdW": [-4.7, 0.0, 3.8, 3.8, 3.7], "RPBE": [-2.85, 0.0, 3.8, 3.8, 3.7]}, {"step": "RuO4* → RuO3* + O*, with no saddle by assumption", "note": "Many starts of RuO4* fell apart as they relaxed on the learned potential PET-MAD, so the simulation lets it split and rejoin with no saddle, beside any path that has one. DFT didn't test that.", "reaction_energy_eV": {"rev-vdW-DF2": -1.22, "r²SCAN+rVV10": -1.35, "optB88-vdW": -1.2, "RPBE": -1.35}}, {"step": "RuO3* → RuO2* + O*", "rev-vdW-DF2": [-0.76, 0.35, 9.2, 9.8, 10.3], "r²SCAN+rVV10": [-0.84, 0.37, 9.0, 9.7, 10.1], "optB88-vdW": [-0.76, 0.34, 9.2, 9.9, 10.3], "RPBE": [-0.4, 0.48, 7.8, 8.7, 9.3], "bonds_at_the_saddle": "Ru–O 2.14 Å", "log10_prefactor": 12.9}, {"step": "RuO2* → RuO* + O*", "rev-vdW-DF2": [-0.41, 0.2, 10.8, 11.2, 11.4], "r²SCAN+rVV10": [-0.41, 0.19, 10.9, 11.3, 11.5], "optB88-vdW": [-0.41, 0.2, 10.8, 11.2, 11.5], "RPBE": [-0.72, 0.21, 10.7, 11.1, 11.4], "bonds_at_the_saddle": "Ru–O 2.40 Å", "log10_prefactor": 13.0}, {"step": "RuO* → Ru(s) + O*, as at a kink, with no saddle by assumption", "reaction_energy_eV": {"rev-vdW-DF2": -1.85, "r²SCAN+rVV10": -2.03, "optB88-vdW": -1.77, "RPBE": -1.39}}, {"step": "2 O* → O2*, with no saddle by assumption", "times": "2", "note": "Many starts of O2* fell apart as they relaxed on the learned potential PET-MAD, so the simulation lets it split and rejoin with no saddle, beside any path that has one. DFT didn't test that.", "reaction_energy_eV": {"rev-vdW-DF2": 5.12, "r²SCAN+rVV10": 5.59, "optB88-vdW": 5.11, "RPBE": 4.73}}, {"step": "O2* → O2(g)", "times": "2", "rev-vdW-DF2": [1.0, 1.0, 5.8, 7.5, 8.7], "r²SCAN+rVV10": [0.82, 0.82, 7.7, 9.1, 10.1], "optB88-vdW": [1.02, 1.02, 5.5, 7.3, 8.5], "RPBE": [0.36, 0.36, 12.6, 13.1, 13.1], "log10_prefactor": 16.3}]}]}, "competing_reactions": {"fastest_steps_of_each_reactant_and_ligand": {"RuO4*": [{"step": "RuO4* → RuO3* + O*, with no saddle by assumption", "values": "as above"}, {"step": "RuO4* → RuO3* + O*", "note": "In DFT further bonds parted beyond its top.", "rev-vdW-DF2": [-1.22, 0.13, 10.3, 10.6, 10.7], "r²SCAN+rVV10": [-1.35, 0.08, 10.8, 11.0, 11.1], "optB88-vdW": [-1.2, 0.14, 10.1, 10.4, 10.6], "RPBE": [-1.35, 0.22, 9.3, 9.7, 10.0], "bonds_at_the_saddle": "Ru–O 2.11 Å", "log10_prefactor": 11.7}, {"step": "RuO4* → RuO4(g)", "rev-vdW-DF2": [4.7, 4.7, -33.4, -24.8, -18.8], "r²SCAN+rVV10": [5.44, 5.44, -41.3, -31.3, -24.3], "optB88-vdW": [4.7, 4.7, -33.4, -24.8, -18.8], "RPBE": [2.85, 2.85, -13.8, -8.6, -5.0], "log10_prefactor": 16.5}], "CH3OH*": [{"step": "CH3OH* → CH3OH(g)", "rev-vdW-DF2": [0.76, 0.76, 8.6, 9.8, 10.7], "r²SCAN+rVV10": [0.92, 0.92, 6.9, 8.5, 9.5], "optB88-vdW": [0.78, 0.78, 8.4, 9.6, 10.5], "RPBE": [0.12, 0.12, 13.0, 13.1, 13.1], "log10_prefactor": 16.5}, {"step": "CH3OH* + O* → CH3O* + OH*", "rev-vdW-DF2": [0.04, 0.47, 8.7, 9.3, 9.8], "r²SCAN+rVV10": [0.04, 0.56, 7.8, 8.6, 9.1], "optB88-vdW": [0.05, 0.48, 8.6, 9.2, 9.7], "RPBE": [0.21, 0.53, 8.1, 8.8, 9.4], "bonds_at_the_saddle": "O–H 1.28 Å, H–O 1.17 Å", "log10_prefactor": 13.5}, {"step": "CH3OH* → CH3O* + H*", "rev-vdW-DF2": [-0.69, 0.74, 7.1, 8.1, 8.8], "r²SCAN+rVV10": [-0.77, 0.8, 6.4, 7.5, 8.3], "optB88-vdW": [-0.65, 0.78, 6.6, 7.7, 8.5], "RPBE": [-0.46, 0.84, 6.0, 7.2, 8.0], "bonds_at_the_saddle": "O–H 1.43 Å", "log10_prefactor": 14.6}]}, "the_precursor_alone": {"about": "One dose and purge of the precursor on the clean face at 400 °C, in rev-vdW-DF2's simulation.", "gases_given_off_less_taken_up_per_nm2": {"RuO4(g)": -3.5, "RuO3(g)": 0.018}, "left_on_each_nm2": {"O*": 14}, "one_of_its_routes": "RuO4(g) → Ru(s) + 4 O*", "steps": [{"step": "RuO4(g) → RuO4*", "values": "as above"}, {"step": "RuO4* → RuO3* + O*, with no saddle by assumption", "values": "as above"}, {"step": "RuO3* → RuO2* + O*", "values": "as above"}, {"step": "RuO2* → RuO* + O*", "values": "as above"}, {"step": "RuO* → Ru(s) + O*, as at a kink, with no saddle by assumption", "values": "as above"}]}, "by_thermodynamics": {"about": "Each reactant's most favourable overall reaction by itself or with the film, whatever its rate, among the calculated solids and this network's gases, by rev-vdW-DF2's free energy at 300 °C.", "RuO4": {"reaction": "Ru(s) + RuO4(g) → 2 RuO2(s)", "electronic energy, and free energy at 200, 300 and 400 °C with each gas at 1 bar, in eV": {"rev-vdW-DF2": [-3.74, -2.61, -2.39, -2.17], "r²SCAN+rVV10": [-4.71, -3.58, -3.36, -3.14], "optB88-vdW": [-4.13, -3.0, -2.77, -2.55], "RPBE": [-1.54, -0.41, -0.18, 0.04]}, "agreement": "The functionals agree on the sign at 300 °C, where they differ by up to 3.18 eV, or 146% of its mean size."}, "CH3OH": {"reaction": "CH3OH(g) → 1/4 CO2(g) + 3/4 CH4(g) + 1/2 H2O(g)", "electronic energy, and free energy at 200, 300 and 400 °C with each gas at 1 bar, in eV": {"rev-vdW-DF2": [-0.68, -0.99, -1.04, -1.09], "r²SCAN+rVV10": [-0.7, -1.01, -1.06, -1.11], "optB88-vdW": [-0.68, -0.99, -1.04, -1.1], "RPBE": [-0.78, -1.09, -1.15, -1.2]}, "agreement": "The functionals agree on the sign at 300 °C, where they differ by up to 0.11 eV, or 10% of its mean size."}}, "decomposition_in_the_gas": {"method": "Single points in Gaussian bases in our DFT code, on PBE0-D3(BJ) structures, for the single steps that a search with the learned potential OrbMol-v2 found likeliest. Saddles have transition-state theory's rates, and bonds that break without one a ceiling, from rejoining at every collision. The rates are for 10 Pa of the vapour in 100 Pa of N2, and are forward ones alone, so less is lost where the products rejoin. Surfaces, chains and routes of several steps aren't counted, and can be far faster. Against 5 measured rates of silanes' and aluminium alkyls' eliminations at high pressure, the rates were off by a mean factor of 18.1 in ωB97M-V, 19.8 in PBE0-D3(BJ) and 86.0 in r²SCAN-D4. As free-energy barriers, in ωB97M-V, 8 differences between them of over 0.2 eV (0.68 on average) were 29% off, and 100% had the right sign. So ωB97M-V missed our pass mark (tenfold, with differences under 50% off and 85% right in sign). No transition metal's rate was checked, nor the slowing at low pressure. These rates aren't in the simulation.", "RuO4": {"fastest_at_400_°C": "RuO4 → RuO3 + O", "doubts": ["Some of these results are doubtful; see the notes after them."], "log10 of a ceiling on the calculated channels' forward rate per second at 200, 300 and 400 °C": {"ωB97M-V": [-20.2, -14.3, -10.3], "PBE0-D3(BJ)": [-25.2, -18.4, -13.7], "r²SCAN-D4": [-33.4, -25.1, -19.3], "ωB97M(2)": [-27.5, -20.3, -15.3], "CCSD(T)": [-25.0, -18.2, -13.6]}, "notes_on_the_results": {"doubts": ["The total lacks RuO4 → RuO2 + O2, which has no rate but may be faster."]}}, "CH3OH": {"fastest_at_400_°C": "CH3OH → CH3 + OH", "log10 of a ceiling on the calculated channels' forward rate per second at 200, 300 and 400 °C": {"ωB97M-V": [-27.2, -20.1, -15.0], "PBE0-D3(BJ)": [-26.3, -19.3, -14.4], "r²SCAN-D4": [-24.5, -17.9, -13.2], "ωB97M(2)": [-27.5, -20.3, -15.2], "CCSD(T)": [-26.8, -19.7, -14.8]}}}}, "simulated_growth": {"about": "Simulated every 25 °C. Growth is the metal's atoms a nm² in the last cycle, and counts from 0.15. It's unlimited, as in chemical vapour deposition, if it's over 30 or if a dose of the precursor by itself still deposits over a quarter as much after 200 to 1,900 s of it, on the shared steps, which lack any traps or routes that this cycle's add. That deposit may then still be changing, by tenfold or more. What one reactant deposits otherwise is named at about that share, and etching is a net loss of the metal. Such rates assume an endless supply of gas. Self-limited growth needn't be saturated, since the cycle may clear the residues that stop a reactant by itself. A window is where growth is self-limited, the metal's share of the deposit is within 9 at.% of the film's, the precursor doesn't go on depositing with its residues, and no foreign solid is named. One is named only if it's favoured at the end of every dose (in unlimited growth, of the precursor's), among the elements and the incomplete set of compounds, nearly all binary, that were calculated. The face also has to hold over one atom a nm² of each of its foreign elements, even if only in whole ligands, so a solid may be favoured within a window too. Of several, the one that gains most for each of its atoms is named, though another may be more stable. All four functionals put every checked deposition from a halide, a carbonyl or RuO4 too far uphill, by about half of its enthalpy's mean size, so a lack of growth, or etching, may be false even where they agree.", "doubt": "RuO3 leaves as fast as its vapour pressure in the model allows at 425 to 650 °C in rev-vdW-DF2; 625 to 650 °C in r²SCAN+rVV10; 450 to 650 °C in optB88-vdW. That rate is an upper bound, and the pressure can be several powers of ten off, so any etching, onset or end of growth there is unsure. Up to 400 °C the film is etched as RuO3 in only some functionals (375 to 400 °C in RPBE), so that may be their error. At 375 °C that gas's vapour pressure is about 1e-7 Pa in rev-vdW-DF2, 1e-12 Pa in r²SCAN+rVV10, 1e-7 Pa in optB88-vdW and 1e4 Pa in RPBE.", "rev-vdW-DF2": {"outcomes": {"50 to 500 °C": "no growth of Ru, with solid RuO2 favoured", "525 to 650 °C": "self-limited growth"}, "°C": [100, 150, 200, 250, 300, 350, 400], "Ru in a cycle": [0, 0, 0, 0, 0, 0, 0], "Ru from the precursor alone": [0.013, 0, 0, 0, 0, 0, 0], "at_400_°C_where_the_cycles_give_no_growth": {"left_on_each_nm2": {"O*": 14}, "most_limiting_step": "CH3OH* + O* → CH3O* + OH*, in the dose and purge of CH3OH. Its barrier on the bare face is 0.47 eV. Made ten times faster both ways, it raises the growth a few cycles later from 0.00028 to 0.31, the most of 5 tried that pile up no residue. Over the last 20 of 200 more cycles the mean growth is 0.31 with that haste, and 1.6e-05 without."}}, "r²SCAN+rVV10": {"outcomes": {"50 to 525 °C": "no growth of Ru, with solid RuO2 favoured", "550 to 650 °C": "unlimited growth, with solid RuO2 favoured; the precursor by itself deposits more if its residues can form RuO2"}, "°C": [100, 150, 200, 250, 300, 350, 400], "Ru in a cycle": [0, 0, 0, 0, 0, 0, 0], "Ru from the precursor alone": [0, 0.0074, 0.016, 0.0093, 0, 0, 0], "at_400_°C_where_the_cycles_give_no_growth": {"left_on_each_nm2": {"O*": 16}, "most_limiting_step": "CH3OH* + O* → CH3O* + OH*, in the dose and purge of CH3OH. Its barrier on the bare face is 0.56 eV. Made ten times faster both ways, it raises the growth a few cycles later from 0.00081 to 0.0079, the most of 12 tried that pile up no residue. Over the last 20 of 200 more cycles the mean growth is 0.0081 with that haste, and 0.00081 without."}}, "optB88-vdW": {"outcomes": {"50 to 475 °C": "no growth of Ru, with solid RuO2 favoured", "500 °C": "self-limited growth, with solid RuO2 favoured", "525 to 650 °C": "self-limited growth"}, "°C": [100, 150, 200, 250, 300, 350, 400], "Ru in a cycle": [0, 0, 0, 0, 0, 0, 0.012], "Ru from the precursor alone": [0.0052, 0, 0, 0, 0, 0, 0], "at_400_°C_where_the_cycles_give_no_growth": {"left_on_each_nm2": {"O*": 14}, "most_limiting_step": "CH3OH* + O* → CH3O* + OH*, in the dose and purge of CH3OH. Its barrier on the bare face is 0.48 eV. Made ten times faster both ways, it raises the growth a few cycles later from 0.012 to 4.5, the most of 8 tried that pile up no residue. Over the last 20 of 200 more cycles the mean growth is 4.5 with that haste, and 0.012 without."}}, "RPBE": {"outcomes": {"50 to 125 °C": "no growth of Ru", "150 to 325 °C": "no growth of Ru, with solid RuO2 favoured", "350 to 650 °C": "etching"}, "°C": [100, 150, 200, 250, 300, 350, 400], "Ru in a cycle": [0, 0, 0, 0, 0, -0.83, -1.5], "Ru from the precursor alone": [0, 0, 0, 0, 0, -0.19, -1.5], "at_325_°C_where_the_cycles_give_no_growth": {"left_on_each_nm2": {"O*": 13}}}, "rev-vdW-DF2, if every adsorbate crowds every other": {"50 to 500 °C": "no growth of Ru, with solid RuO2 favoured", "525 to 650 °C": "self-limited growth"}}, "one_simulated_cycle": {"about": "Cycle 3 of rev-vdW-DF2's simulation at 525 °C, on each nm². Only the largest amounts are given.", "doses": [{"dose": "RuO4", "gases_given_off_less_taken_up": {"RuO4(g)": -5.7, "RuO3(g)": 5.4, "O2(g)": 2.6}, "left_after_its_purge": {"O*": 14}}, {"dose": "CH3OH", "gases_given_off_less_taken_up": {"CH3OH(g)": -3.0, "H2(g)": 2.7, "HCHO(g)": 2.3, "H2O(g)": 1.0, "CO(g)": 0.65, "RuO4(g)": 0.077, "CO2(g)": 0.053}, "left_after_its_purge": {"O*": 12}}]}, "simulated_window_up_to_400_°C": {"rev-vdW-DF2": "none", "r²SCAN+rVV10": "none", "optB88-vdW": "none", "RPBE": "none", "agreement": "No functional has one.", "rev-vdW-DF2, if every adsorbate crowds every other": "none", "solids_within_a_cycle": "At 525 °C rev-vdW-DF2 favours solid RuO2 after RuO4, by 0.29 eV an atom. The model keeps such atoms on top, for another dose to remove, so a real film may be less pure, or that solid."}}